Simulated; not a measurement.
{"formula": "Bi2Cu2ScO4S2", "space_group": "I4/mmm", "property": "relaxed structure and formation energy", "method": {"name": "r²SCAN+rVV10", "program": "dft", "known_error": "On layered crystals in our tests, it missed measured formation enthalpies by 0.08 eV per atom and volumes by 1.9% on average. Its competing phases and elements may have used any of our builds. Put on one zero, their energies agreed within 0.13 meV per atom in nine of ten, but about one magnetic run in fifty ended in another state."}, "notes": ["A learned potential took the relaxation's first steps, and DFT finished it. No distortion of lower symmetry was looked for, except any that an order of spins or orbitals brings, so the crystal may be unstable against one.", "The values with spin–orbit coupling rest on a further run, with no atom moved. All the others leave it out. In our tests on four compounds of Pb, formation energies lay 0.12 eV per atom below measured enthalpies on average without the coupling, and 0.03 below with it.", "The hull is built from a list of measured and predicted phases of these elements, in the same method. Most of those were relaxed by a learned potential and then loosely by DFT, which in a few left the potential's cell as it was.", "In our tests the cohesive energies of 22 transition metals missed by 0.4 eV per atom on average, and a compound carries its elements' errors in proportion.", "Without spin–orbit coupling, which lowers free atoms of Tl, Pb, Bi and Po, the cohesive energy is too high.", "The states at the Fermi level are averaged over about 0.1 eV.", "Our list of phases has no other structure of this formula, so none was compared.", "r²SCAN binds monovalent Cu in oxides too weakly against divalent Cu and the metal, by about 0.1 eV for each Cu atom in our test against measurement. So it makes Cu₂O unstable against CuO and Cu, though the real one is stable."], "values": {"formation_energy_eV_per_atom": -1.533, "energy_above_hull_meV_per_atom": 39, "cohesive_energy_eV_per_atom": 4.73, "band_gap_eV": 0.0, "states_at_fermi_level_per_eV_per_atom": 0.22, "unenhanced_sommerfeld_coefficient_mJ_per_K2_per_mol_of_atoms": 0.53, "density_g_per_cm3": 7.23, "volume_Å3_per_atom": 15.0, "magnetic_order": "none", "formation_energy_with_spin_orbit_eV_per_atom": -1.458, "band_gap_with_spin_orbit_eV": 0.0, "states_at_fermi_level_with_spin_orbit_per_eV_per_atom": 0.23, "dimensions_of_bonding": 2, "is_polar": false, "nearest_neighbours_Å": {"Bi–O": 2.2, "Sc–O": 2.26, "Cu–S": 2.33}, "neighbours": {"Bi": "4 O at 2.20 Å and 4 S at 3.37 Å", "Cu": "4 S at 2.33 Å and 4 Cu at 2.65 Å [CuS₄ tetrahedron]", "Sc": "8 O at 2.26 Å [ScO₈ cube]", "O": "2 Bi at 2.20 Å and 2 Sc at 2.26 Å", "S": "4 Cu at 2.33 Å and 4 Bi at 3.37 Å"}, "shortest_distances_of_other_pairs_Å": {"Bi–Sc": 3.59, "Bi–Bi": 3.74, "Sc–Sc": 3.74, "Bi–Cu": 3.94}, "lowest_mixture_of_other_formulas": [{"formula": "BiCuOS", "space_group": "P4/nmm", "share_of_atoms": 0.636, "formation_energy_eV_per_atom": -0.811, "structure_is_from": "OQMD"}, {"formula": "Sc2O3", "space_group": "Ia-3", "share_of_atoms": 0.227, "formation_energy_eV_per_atom": -3.914, "structure_is_from": "the Materials Project"}, {"formula": "Bi2O2(SO4)", "space_group": "C2/c", "share_of_atoms": 0.102, "formation_energy_eV_per_atom": -1.551, "structure_is_from": "OQMD"}, {"formula": "Cu3S2", "space_group": "P-42_1m", "share_of_atoms": 0.028, "formation_energy_eV_per_atom": -0.267, "structure_is_by_analogy": true}, {"formula": "Cu", "share_of_atoms": 0.006}], "energy_above_that_mixture_meV_per_atom": 39}, "structure": {"cell": {"a": 3.742, "c": 23.57}, "sites": [["Bi", "4e", 0, 0, 0.397], ["Cu", "4d", 0, 0.5, 0.25], ["Sc", "2a", 0, 0, 0], ["O", "8g", 0, 0.5, 0.0539], ["S", "4e", 0, 0, 0.1913]], "relaxed_in": "r²SCAN+rVV10", "before_relaxation": {"source": "a calculated one from the Alexandria database", "space_group": "I4/mmm", "cell": {"a": 3.788, "c": 23.932}, "sites": [["Bi", "4e", 0, 0, 0.3972], ["Cu", "4d", 0, 0.5, 0.25], ["Sc", "2a", 0, 0, 0], ["O", "8g", 0, 0.5, 0.0536], ["S", "4e", 0, 0, 0.1917]]}}, "notes_on_the_results": {"notes": ["Through its 4 O and 4 S, Bi shares faces with 4 Bi, edges with 4 Cu and 4 Sc, and corners with 4 Bi and 8 Cu. Through its 4 S, Cu shares edges with 4 Bi and 4 Cu, and corners with 8 Bi and 4 Cu (Cu–S–Cu 107°). Through its 8 O, Sc shares edges with 8 Bi and 4 Sc.", "The strongest bonds, judged by their lengths, form layers, and the shortest contact between those is Bi–S at 3.37 Å. The longer bonds between the layers would make it count as three-dimensional if all were about 0.1 Å shorter, so calling it layered says little about how firmly the layers hold.", "The formation energy is relative to rhombohedral Bi, fcc Cu, hcp Sc (ferromagnetic in r²SCAN+rVV10, unlike the real metal; the moments lower that metal by about 40 meV per Sc atom), O₂ molecules and orthorhombic S₈.", "No lower state came from starting with parallel or opposed spins.", "Its Fermi level lies about 0.3 eV below a gap of about 1.2 eV, with 1 hole between them for every 11 atoms."]}, "run_times": {"relaxation_and_ground_state": ["The learned potential PET-MAD, first guess at the structure, which DFT may not use (11 atoms): 14 s on 4 vCPUs (AMD EPYC).", "r²SCAN+rVV10 single point, 7 runs (11 atoms): from 10 s (49 k-points, spin-polarised) to 20 s (256 k-points, spin-polarised, light settings) on 4 vCPUs (AMD EPYC), summing to 1.8 min.", "r²SCAN+rVV10 single point, 3 runs (22 atoms, spin-polarised, light settings): from 15 s (128 k-points) to 21 s (196 k-points) on 16 vCPUs (AMD EPYC), summing to 54 s.", "r²SCAN+rVV10 relaxation, 2 runs (11 atoms): 9 s (675 k-points, 2 steps) and 14 s (256 k-points, 7 steps) on 16 vCPUs (AMD EPYC).", "r²SCAN+rVV10 single point with band energies (11 atoms, 256 k-points, bands at 152 k-points): 11 s on 16 vCPUs (AMD EPYC).", "r²SCAN+rVV10 single point with density of states (11 atoms, 144 k-points, 1,152-point k-mesh for the density of states): 11 s on 16 vCPUs (AMD EPYC).", "r²SCAN+rVV10+SOC single point with density of states (11 atoms, 144 k-points, 1,152-point k-mesh for the density of states): 28 s on 16 vCPUs (AMD EPYC).", "Together these used 42 vCPU-minutes."]}}